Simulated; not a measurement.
{"formula": "Li2Ge3Br8", "space_group": "C2/m", "property": "effective masses", "method": {"name": "r²SCAN+rVV10 without spin–orbit coupling or phonons, as the bare bands' conductivity masses, averaged over each edge's carriers at 300 K", "program": "The DFT code and BoltzTraP2 26.3.1", "known_error": "In our tests against HSE06 with spin–orbit coupling, r²SCAN's mean masses were 8% off for the electrons of 12 semiconductors and 13% off for the holes of nine, which were mostly too light."}, "notes": ["A carrier's mass is the harmonic mean over directions.", "The distance to the next band is the least at one k-point, among the states within 0.1 eV of the edge.", "Coordinates of k are in the reciprocal axes of the conventional cell.", "The remaining notes are on the crystal's structure and ground state.", "The gap of a halide in r²SCAN+rVV10 is typically 25 to 35% too narrow, by our tests."], "structure": {"cell": {"a": 13.674, "b": 7.9, "c": 6.854, "beta": 109.93}, "sites": [["Li", "4i", 0.248, 0, 0.4814], ["Ge", "2a", 0, 0, 0], ["Ge", "4h", 0, 0.2592, 0.5], ["Br", "4i", 0.132, 0, 0.7639], ["Br", "4i", 0.3751, 0, 0.2608], ["Br", "8j", 0.1286, 0.2464, 0.2574]], "relaxed_in": "r²SCAN+rVV10", "starting_structure": "a calculated one from the Alexandria database"}, "values": {"electron_mass_mₑ": 0.51, "electron_masses_by_direction_mₑ": {"along b": 0.35, "at 4° from c": 0.44, "at 4° from the normal to the bc plane": 1.4}, "electron_density_of_states_mass_mₑ": 0.56, "effective_density_of_conduction_states_at_300_K_per_cm3": 1.1e+19, "conduction_bottom_at": "zone-boundary point k = (1, 0, 0)", "distance_to_the_next_conduction_band_eV": 0.57, "hole_mass_mₑ": 1.3, "hole_masses_by_direction_mₑ": {"at 8° from the normal to the bc plane": 0.76, "at 8° from c": 1.5, "along b": 2.5}, "hole_density_of_states_mass_mₑ": 2.0, "effective_density_of_valence_states_at_300_K_per_cm3": 6.9e+19, "valence_top_at": "near k = (1, 0.19, 0)", "distance_to_the_next_valence_band_eV": 0.04}, "ground_state": {"method": "r²SCAN+rVV10", "program": "dft", "energy_above_hull_meV_per_atom": 23, "magnetic_order": "none"}, "run_times": {"this_property": ["r²SCAN+rVV10 single point with band energies, 6 runs (13 atoms, 30 k-points): from 6 s (bands at 50 k-points) to 18 s (bands at 254 k-points) on 16 vCPUs (Intel Xeon), summing to 76 s.", "r²SCAN+rVV10 single point with band energies (13 atoms, 30 k-points, bands at 1 k-point): 7 s on 4 vCPUs (Intel Xeon).", "BoltzTraP2, band interpolation and Boltzmann transport (13 atoms, 5 bands, 588 irreducible k-points): 20 s on 4 vCPUs (AMD EPYC).", "Together these used 22 vCPU-minutes."]}}